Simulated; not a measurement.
{"formula": "Mg2RhTe", "space_group": "Cmcm", "property": "orbital make-up of the electronic states", "method": {"name": "r²SCAN, with Löwdin's projections of the states", "program": "our DFT code", "known_error": "In our tests on 61 crystals, our DFT code and VASP agreed within 0.05 eV on a centre and 1 point on a share nine times in ten, but another choice of orbitals often changes a share by 10 to 60% of itself, and typically moves a centre by 0.1 eV, or by 0.3 for an early metal's d and 0.7 for a metal's p."}, "notes": ["Our DFT code projects the states on free atoms' orbitals, made orthogonal by Löwdin's method, and our own script averages over energy, so counts and shares are approximate.", "A shell's centre is the mean energy of the middle 80% of its filled states, over all its element's atoms, and its marks are the means around their 10% and 90% points. Its count includes its share of the bonds, so a formally empty shell has one too.", "Energies are from the Fermi level, and states are counted down to −12 eV, or −17 for Te 5s and Te 5p. A shell may have gaps between its marks, so its centre is a mean and needn't be a level. Weight in a distant band can pull a mark far out, and the centre too.", "Densities of states are of both spins, and are converged to about 5%, except beside narrow peaks and in dips. Those at the Fermi level are averaged over about 0.1 eV, so beside a steep edge they take in its tail.", "These states are calculated without spin–orbit coupling, which would split Te 5p."], "caution": "Some of these results are doubtful; see the notes after them.", "values": {"filled_shells": {"Rh 4d": {"electrons_per_atom": 8.8, "centre_eV": -2.65, "lower_mark_eV": -4.4, "upper_mark_eV": -1.5}, "Te 5s": {"electrons_per_atom": 1.8, "centre_eV": -12.68, "lower_mark_eV": -13.1, "upper_mark_eV": -10.0}, "Te 5p": {"electrons_per_atom": 4.9, "centre_eV": -4.37, "lower_mark_eV": -6.1, "upper_mark_eV": -1.8}}, "states_at_the_fermi_level_per_eV_per_atom": 0.26, "mean_states_per_eV_per_atom_in_ranges_from_the_fermi_level": {"−1.5 to 0 eV": 0.28, "−0.3 to 0 eV": 0.26, "0 to 0.3 eV": 0.29, "0 to 1.5 eV": 0.3}, "shares_at_the_fermi_level_percent": {"Rh 4d": 36, "Te 5p": 18, "Te 5s": 1, "the rest": 45}, "states_at_the_fermi_level_per_eV_per_atom_of_its_element": {"Rh 4d": 0.38, "Te 5s": 0.005, "Te 5p": 0.19}}, "structure": {"cell": {"a": 4.48, "b": 12.578, "c": 6.07}, "sites": [["Mg", "4c", 0, 0.1756, 0.25], ["Mg", "4c", 0, 0.4974, 0.25], ["Rh", "4a", 0, 0, 0], ["Te", "4c", 0, 0.8265, 0.25]], "relaxed_in": "r²SCAN", "starting_structure": "a calculated one from the Alexandria database"}, "ground_state": {"method": "r²SCAN", "program": "our DFT code", "energy_above_hull_meV_per_atom": 122, "magnetic_order": "none"}, "notes_on_the_results": {"notes": ["Within 1.5 eV of the Fermi level the density of states, per eV and atom and averaged over about 0.1 eV, is highest (0.93) at the lower end of that range. Within 1.5 eV of the Fermi level it is lowest (0.17) at −0.75 eV.", "The rest of the states lies in shells that aren't named, such as most elements' outer s, or in no orbital, as between the atoms. At the Fermi level it is so large that the named shells are a poor description. Most metals' empty p shells aren't projected on, so their neighbours' counts and shares take in part of that weight."]}, "run_times": {"this_property": ["Our DFT code, r²SCAN single point with density of states (8 atoms, 486 k-points, 2,816-point k-mesh for the density of states): 48 s on 16 vCPUs (Intel Xeon)."]}}